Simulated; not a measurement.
{"formula": "YPd2Zn2", "space_group": "I4/mmm", "property": "relaxed structure and formation energy", "method": {"name": "r²SCAN", "program": "dft", "known_error": "On alloys and other crystals with few anions or none in our tests, it missed measured formation enthalpies by 0.05 eV per atom and volumes by 1.5% on average. Its competing phases and elements may have used any of our builds. Put on one zero, their energies agreed within 0.13 meV per atom in nine of ten, but about one magnetic run in fifty ended in another state."}, "notes": ["A learned potential took the relaxation's first steps, and DFT finished it. No distortion of lower symmetry was looked for, except any that an order of spins or orbitals brings, so the crystal may be unstable against one.", "The hull is built from a list of measured and predicted phases of these elements, in the same method. Most of those were relaxed by a learned potential and then loosely by DFT, which in a few left the potential's cell as it was.", "In our tests the cohesive energies of 22 transition metals missed by 0.4 eV per atom on average, and a compound carries its elements' errors in proportion.", "The states at the Fermi level are averaged over about 0.1 eV.", "The formation energy is relative to hcp Y (ferromagnetic in r²SCAN, unlike the real metal; the moments lower that metal by about 40 meV per Y atom), fcc Pd (ferromagnetic in r²SCAN, unlike the real metal; the moments lower that metal by about 10 meV per Pd atom) and hcp Zn.", "Our list of phases has no other structure of this formula, so none was compared."], "values": {"formation_energy_eV_per_atom": -0.646, "energy_above_hull_meV_per_atom": 82, "cohesive_energy_eV_per_atom": 3.7, "band_gap_eV": 0.0, "states_at_fermi_level_per_eV_per_atom": 0.44, "unenhanced_sommerfeld_coefficient_mJ_per_K2_per_mol_of_atoms": 1.03, "density_g_per_cm3": 7.96, "volume_Å3_per_atom": 18.04, "magnetic_order": "none", "dimensions_of_bonding": 3, "is_polar": false, "nearest_neighbours_Å": {"Pd–Zn": 2.57, "Y–Pd": 3.04}, "neighbours": {"Y": "8 Pd at 3.04 Å [distorted cube]", "Pd": "4 Zn at 2.57 Å, 1 Pd at 2.68 Å and 4 Y at 3.04 Å", "Zn": "4 Pd at 2.57 Å and 4 Zn at 2.73 Å"}, "shortest_distances_of_other_pairs_Å": {"Y–Zn": 3.6, "Y–Y": 3.85}, "lowest_mixture_of_other_formulas": [{"formula": "YPd2Zn3", "space_group": "P6/mmm", "share_of_atoms": 0.6, "formation_energy_eV_per_atom": -0.668, "structure_is_by_analogy": true}, {"formula": "YPd2Zn", "space_group": "P6_3/mmc", "share_of_atoms": 0.4, "formation_energy_eV_per_atom": -0.82, "structure_is_by_analogy": true}], "energy_above_that_mixture_meV_per_atom": 82}, "structure": {"cell": {"a": 3.855, "c": 12.14}, "sites": [["Y", "2a", 0, 0, 0], ["Pd", "4e", 0, 0, 0.3895], ["Zn", "4d", 0, 0.5, 0.25]], "relaxed_in": "r²SCAN", "before_relaxation": {"source": "a calculated one from the Alexandria database", "space_group": "I4/mmm", "cell": {"a": 3.877, "c": 12.344}, "sites": [["Y", "2a", 0, 0, 0], ["Pd", "4e", 0, 0, 0.3908], ["Zn", "4d", 0, 0.5, 0.25]]}}, "notes_on_the_results": {"notes": ["No lower state came from starting with parallel or opposed spins."]}, "run_times": {"relaxation_and_ground_state": ["The learned potential PET-MAD, first guess at the structure, which DFT may not use (5 atoms): 10 s on 4 vCPUs (Intel Xeon).", "r²SCAN single point, 10 runs: from 6 s (5 atoms, 400 k-points, light settings) to 26 s (10 atoms, 200 k-points, spin-polarised, light settings) on 4 vCPUs (Intel Xeon), summing to 2.1 min.", "r²SCAN single point (10 atoms, 288 k-points, spin-polarised, light settings): 25 s on 16 vCPUs (Intel Xeon).", "r²SCAN relaxation, 2 runs (5 atoms, 5 steps): 21 s (400 k-points) and 26 s (972 k-points) on 4 vCPUs (Intel Xeon).", "r²SCAN single point with band energies (5 atoms, 512 k-points, bands at 210 k-points): 17 s on 4 vCPUs (Intel Xeon).", "Together these used 20 vCPU-minutes."]}}